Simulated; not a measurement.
{"formula": "GaPO3S", "space_group": "P1", "property": "Seebeck coefficient against doping and temperature", "of": {"carriers": "holes"}, "method": {"name": "Boltzmann equation at a constant relaxation time, on HSE06's bands with spin–orbit coupling, as our own script fitted them to its levels and r²SCAN's", "program": "The DFT code and BoltzTraP2 26.3.1", "known_error": "In our only tests with gaps over 1 eV in r²SCAN, on three oxides and TiCoSb, whose gaps reach 2.2 eV, it fell short of all 14 measured coefficients, typically by a third."}, "notes": ["BoltzTraP2 interpolated the bands from 331 k-points that symmetry leaves distinct, and misses further points near the edges by about 1 meV.", "Each mass is that of one parabolic band with as many holes and the same conductivity or Seebeck coefficient.", "The values without an axis are for grains of all orientations side by side. In so low a symmetry the axes are the conductivity's principal ones, which are found anew at each doping and temperature.", "While one sign of carrier conducts, the coefficient depends on how the relaxation time changes with energy, and not on its length. The second set of values has scattering in proportion to the density of states, which in doped crystals missed measurements by more, nearly always falling short, and sometimes had the wrong sign.", "Doping only moves the Fermi level in the static crystal's bands, which is crude at 10²¹ per cm³. Phonon drag and polarons are left out, and whether the crystal can be so doped or so heated isn't calculated.", "The remaining notes are on the crystal's structure and ground state.", "The gap in r²SCAN is typically 20 to 30% too narrow, by our tests."], "caution": "Some of these results are doubtful; see the notes after them.", "structure": {"cell": {"a": 4.85, "b": 5.02, "c": 5.343, "alpha": 113.94, "beta": 92.69, "gamma": 117.66}, "sites": [["Ga", "1a", 0, 0, 0], ["P", "1a", 0.7447, 0.4918, 0.2382], ["O", "1a", 0.4117, 0.2733, 0.2646], ["O", "1a", 0.7332, 0.7451, 0.1532], ["O", "1a", 0.8479, 0.2773, 0.0122], ["S", "1a", 0.1071, 0.7341, 0.6072]], "relaxed_in": "r²SCAN", "starting_structure": "a calculated one from the Open Quantum Materials Database"}, "values": {"net_doping_per_cm3": [1e+18, 1e+19, 1e+20, 1e+21], "seebeck_coefficient_microvolt_per_K": {"300 K": [711, 513, 317, 137], "600 K": [785, 586, 388, 192], "900 K": [812, 614, 415, 215]}, "seebeck_coefficient_with_scattering_by_density_of_states_microvolt_per_K": {"300 K": [639, 441, 248, 81], "600 K": [730, 532, 334, 141], "900 K": [772, 573, 375, 176]}, "seebeck_coefficient_by_axis_microvolt_per_K": {"best conducting": {"300 K": [714, 516, 320, 139], "600 K": [786, 587, 389, 193], "900 K": [812, 614, 415, 216]}, "second": {"300 K": [710, 512, 316, 135], "600 K": [782, 584, 386, 190], "900 K": [810, 611, 413, 213]}, "third": {"300 K": [691, 493, 298, 128], "600 K": [786, 588, 390, 199], "900 K": [820, 621, 423, 225]}}, "conductivity_over_relaxation_time_1e18_per_ohm_m_s": {"300 K": [0.0059, 0.059, 0.58, 5.1], "600 K": [0.0037, 0.037, 0.37, 3.3], "900 K": [0.0025, 0.025, 0.25, 2.3]}, "conductivity_over_relaxation_time_by_axis_1e18_per_ohm_m_s": {"best conducting": {"300 K": [0.0099, 0.099, 0.97, 8.7], "600 K": [0.0064, 0.064, 0.64, 5.7], "900 K": [0.0043, 0.043, 0.43, 3.9]}, "second": {"300 K": [0.0065, 0.065, 0.64, 5.6], "600 K": [0.0041, 0.041, 0.41, 3.6], "900 K": [0.0027, 0.027, 0.27, 2.4]}, "third": {"300 K": [0.0012, 0.012, 0.12, 0.9], "600 K": [0.00072, 0.0072, 0.071, 0.63], "900 K": [0.00049, 0.0049, 0.049, 0.45]}}, "fermi_level_below_the_valence_band_top_eV": {"300 K": [-0.15, -0.09, -0.03, 0.05], "600 K": [-0.37, -0.25, -0.13, 0.0], "900 K": [-0.61, -0.43, -0.25, -0.06]}, "conductivity_mass_in_electron_masses": {"300 K": [4.8, 4.8, 4.9, 5.6], "600 K": [7.5, 7.5, 7.6, 8.5], "900 K": [11, 11, 11, 12]}, "seebeck_mass_in_electron_masses": {"300 K": [5.4, 5.4, 5.4, 5.4], "600 K": [4.8, 4.8, 4.7, 4.5], "900 K": [3.9, 3.9, 3.9, 3.6]}, "highest_power_factor_over_relaxation_time_1e10_W_per_m_K2_s": {"300 K": 9.8, "600 K": 12, "900 K": 11}, "doping_at_that_power_factor_per_cm3": {"300 K": 7e+20, "600 K": 1e+21, "900 K": 1e+21}, "seebeck_coefficient_at_that_power_factor_microvolt_per_K": {"300 K": 162, "600 K": 192, "900 K": 215}, "gap_of_these_bands_eV": 5.16}, "ground_state": {"method": "r²SCAN", "program": "dft", "energy_above_hull_meV_per_atom": 57, "magnetic_order": "none"}, "notes_on_the_results": {"notes": ["The bands are r²SCAN's, corrected by a fit to HSE06's own levels at 79 k-points. Near the edges the fit misses a point that is left out of it by about 1 meV, on average.", "The bands have a gap of 5.16 eV, against a gap of 4.27 eV in r²SCAN with spin–orbit coupling.", "Within 0.3 eV of their top, the valence bands have maxima at the zone-boundary point k = (0.5, 0, −0.5) (one valley). Here k is in the reciprocal axes of the conventional cell. Valleys with a barrier of under 15 meV between them count as one.", "The highest power factor is sought among the dopings of 10¹⁷ to 10²¹ per cm³ that give the coefficient the carriers' own sign, and leave the Fermi level within 0.5 eV of the gap. At 600 and 900 K it is still rising at one of those limits."]}, "run_times": {"this_property": ["r²SCAN+SOC single point with band energies, 6 runs (6 atoms, 100 k-points): from 4 s (bands at 4 k-points) to 24 s (bands at 43 k-points) on 16 vCPUs, summing to 75 s.", "Gaussian-process model of a hybrid's correction to the bands, 3 runs: 2 s each on 4 vCPUs (AMD EPYC), summing to 6 s.", "HSE06+SOC single point with band energies, 2 runs (6 atoms, 60 k-points, light settings): 28 s (bands at 28 k-points) and 87 s (bands at 20 k-points) on 16 vCPUs.", "BoltzTraP2, band interpolation and Boltzmann transport (6 atoms, 6 bands, 331 irreducible k-points): 17 s on 4 vCPUs (AMD EPYC).", "BoltzTraP2, band interpolation and search for valleys (6 atoms, 6 bands, 331 irreducible k-points): 12 s on 4 vCPUs (AMD EPYC).", "Together these used 53 vCPU-minutes."]}}